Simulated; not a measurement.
{"material": "amorphous Sn₄₃Ge₂₉In₂₈ oxide", "nominal_atomic_percent": {"Ge": 10.14, "In": 9.79, "O": 65.03, "Sn": 15.03}, "how_its_cells_were_made": "The learned potential PET-MAD-S 1.6 cooled 6 melts of about 101 atoms (starting temperature 3400 to 4000 K) at 74 to 89 K/ps, with its pressure corrected to DFT's, to 45% of their starting temperature, and then to 300 K in a few ps. VASP, in r²SCAN+rVV10 without spin, then relaxed each glass's atoms and volume at 0 K. Springs kept the hot anions from pairing. So fast a quench leaves more disorder than a real glass has, and the composition may really crystallise or unmix.", "cell": "Number 4 of 6. One cell's values scatter about the glass's.", "atoms_in_the_cell": {"Ge": 10, "In": 10, "O": 65, "Sn": 15}, "structure": {"method": "A learned potential's quench, last relaxed in r²SCAN+rVV10 by our DFT code.", "cubic_cell_side_angstrom": 10.841, "positions_angstrom": {"Ge": [[10.19, 1.96, 4.66], [4.93, 5.87, 10.83], [8.83, 9.31, 6.56], [1.89, 3.76, 9.34], [7.8, 1.84, 2.68], [3.47, 6.4, 5.39], [3.76, 8.25, 1.59], [3.98, 1.3, 9.53], [1.35, 0.05, 4.11], [5.26, 6.93, 7.81]], "In": [[3.77, 1.14, 6.2], [0.55, 7.52, 4.32], [10.58, 6.21, 9.14], [7.13, 9.64, 1.73], [6.15, 6.43, 2.94], [7.7, 4.34, 8.74], [5.7, 3.23, 1.01], [8.28, 6.4, 6.4], [0.58, 4.3, 6.69], [9.26, 9.01, 9.56]], "O": [[4.98, 7.04, 9.49], [7.55, 2.15, 8.45], [9.31, 4.36, 10.2], [2.11, 3.83, 2.49], [7.31, 5.42, 4.51], [4.1, 2.04, 1.61], [7.96, 8.22, 5.35], [8.93, 7.1, 10.27], [3.45, 2.99, 9.38], [2.39, 3.06, 6.37], [7.54, 10.52, 6.06], [0.04, 9.76, 0.04], [4.59, 9.76, 1.86], [9.56, 1.38, 10.05], [9.11, 10.53, 8.08], [6.59, 8.45, 3.24], [4.75, 10.39, 4.82], [8.69, 0.41, 1.91], [7.52, 9.95, 10.52], [1.17, 3.43, 0.13], [6.65, 5.81, 7.58], [5.14, 5.08, 1.72], [6.42, 0.63, 2.61], [0.93, 9.27, 3.18], [4.39, 4.68, 4.69], [2.41, 0.37, 2.69], [5.64, 8.45, 7.06], [0.52, 6.28, 0.27], [2.67, 0.61, 10.54], [6.6, 3.16, 3.08], [10.31, 3.75, 4.93], [5.53, 1.44, 10.38], [10.38, 0.25, 3.99], [1.52, 5.22, 8.45], [6.06, 4.56, 10.19], [3.2, 5.31, 10.82], [4.82, 7.25, 4.57], [9.82, 1.63, 6.44], [2.51, 8.37, 0.43], [3.86, 1.99, 4.27], [3.91, 6.1, 7.05], [9.9, 6.31, 5.06], [1.95, 5.43, 4.98], [4.31, 0.55, 8.05], [9.39, 3.21, 2.5], [0.27, 1.4, 1.43], [9.21, 8.65, 1.94], [9.61, 5.18, 7.61], [2.2, 7.81, 5.58], [5.75, 2.04, 5.95], [2.96, 8.92, 8.33], [2.9, 7.03, 2.62], [1.13, 1.96, 4.3], [7.68, 3.67, 6.37], [8.63, 8.04, 7.78], [8.24, 5.85, 2.15], [10.55, 9.09, 5.97], [1.17, 10.78, 8.28], [0.42, 8.22, 8.72], [7.67, 2.38, 0.77], [0.11, 6.05, 2.72], [8.39, 1.82, 4.4], [0.61, 2.86, 8.4], [5.25, 7.4, 1.06], [2.09, 10.62, 5.67]], "Sn": [[6.04, 8.91, 5.16], [6.15, 3.78, 5.0], [10.42, 10.29, 1.93], [1.95, 5.63, 1.52], [1.49, 9.09, 7.01], [2.15, 1.98, 1.35], [9.26, 4.98, 3.68], [9.88, 2.89, 0.53], [9.67, 6.85, 1.23], [7.49, 1.02, 10.07], [2.63, 3.54, 4.45], [4.47, 0.53, 3.05], [10.5, 1.14, 8.28], [7.65, 1.64, 6.46], [1.81, 9.51, 9.86]]}}, "density": {"method": "The volume that VASP's r²SCAN+rVV10 gave after the learned potential's quench.", "known_error": "It was 4% from the measured density (root mean square) in 45 oxide glasses and dense films.", "g_per_cm3": 6.12}, "thermal_conductivity": {"method": "Calculated by the harmonic theory of Allen and Feldman, in r²SCAN+rVV10 without spin, by our plane-wave PAW DFT code. That relaxed the cell's atoms again at its volume, to 0.003 eV/Å, and found its force constants by perturbation theory, at 500 eV and Γ. They were interpolated to 4×4×4 wavevectors, with the long-ranged forces of the Born charges. A mode's diffusivity sums its couplings to the others by the heat flux, and we gave that sum's delta function a Gaussian's standard deviation of 1.1 meV, which is four spacings of the lower half of the modes. The modes have Bose–Einstein statistics, and the structure is frozen at every temperature. Anharmonicity, the long free paths of sound waves, any electrons' heat and a film's interfaces are left out.", "known_error": "It usually reads low, and it failed its check on films. For about 55 bulk oxide glasses at room temperature, it gave a median 0.8 of the measured value, and 0.65 to 1.1 for eight in ten. About a quarter of those were measured as diffusivities, which we multiplied by our own heat capacities. For 19 oxide and nitride films the median was 0.8 too, but that range was 0.5 to 1.6, and it predicted the changes between one laboratory's films no better than assuming none. In–Zn and In–Ga–Zn oxides read 0.45 to 0.75, and no oxide of Hf or Zr could be checked. Other temperatures are nearly unchecked, and the cold values can be much lower still, as Si₃N₄'s was at 100 K.", "at_300_k_w_per_m_k": 0.75, "along_x_y_and_z_at_300_k_w_per_m_k": [0.731, 0.708, 0.811], "by_temperature_w_per_m_k": {"100 K": 0.412, "150 K": 0.546, "200 K": 0.639, "250 K": 0.704, "300 K": 0.75, "400 K": 0.807, "500 K": 0.839, "600 K": 0.858}}, "dielectric_response": {"method": "Perturbation theory in r²SCAN+rVV10 by our DFT code, on a shifted 2×2×2 mesh, with the ions' part from the harmonic modes at Γ. One soft mode can dominate that part in a cell.", "known_error": "These weren't themselves checked against measurements. In 356 oxide cells both constants were a median 2% above those of a method in VASP, whose static constant erred by about 25% against measured oxides. That one was 1.6 to 1.8 times too high for five of nine films with much La or Zr, and only 0.4 to 0.6 of the four highest measured constants, those of Nb₂O₅, SrTa₂O₆, LaLuO₃ and a bismuth borate.", "electronic_dielectric_constant": 4.05, "static_dielectric_constant": 14.3, "mean_born_charges_e": {"Ge": 3.69, "In": 3.41, "O": -2.02, "Sn": 4.02}}, "run_times": ["r²SCAN+rVV10 relaxation, perturbation theory with a field and Allen–Feldman sums in our DFT code (100 atoms): 722 s on 16 vCPUs (AMD EPYC)."]}